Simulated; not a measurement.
{"formula": "C8H15FN6O4S", "space_group": "P-1", "property": "relaxed structure and formation energy", "method": {"name": "r²SCAN+rVV10", "program": "dft", "known_error": "On molecular and organic crystals with hydrogen in our tests, none with a Hubbard U, it put 14 formation energies 0.1 eV per atom below their measured enthalpies, and made volumes 5% too small, on average. Its competing phases and elements may have used any of our builds. Put on one zero, their energies agreed within 0.13 meV per atom in nine of ten, but about one magnetic run in fifty ended in another state."}, "notes": ["The hull is built from a list of measured and predicted phases of these elements, in the same method. Most of those were relaxed by a learned potential and then loosely by DFT, which in a few left the potential's cell as it was.", "The formation energy leaves out zero-point energy, which matters with so much hydrogen, and in our tests those of compounds rich in N–H bonds lay 0.06 to 0.19 eV per atom below their measured enthalpies.", "The cohesive energy is relative to free atoms, and not to free molecules.", "An organic compound can lie far above the hull and still keep, since its bonds change only over high barriers.", "The groups are judged by their atoms' distances, and leave out bonds to metals.", "A label such as C1 counts that element's sites, in the structure's order.", "The formation energy is relative to graphite, H₂ molecules, O₂ molecules, N₂ molecules, orthorhombic S₈ and F₂ molecules.", "Our list of phases has no other structure of this formula, so none was compared.", "In a crystal of molecules, the gap in r²SCAN+rVV10 was typically 35 to 45% narrower than by G₀W₀ in our tests."], "structure": {"cell": {"a": 8.345, "b": 8.386, "c": 10.493, "alpha": 111.85, "beta": 95.81, "gamma": 104.56}, "sites": [["C", "2i", 0.0543, 0.1395, 0.4148], ["C", "2i", 0.1688, 0.1912, 0.0719], ["C", "2i", 0.1936, 0.6296, 0.1992], ["C", "2i", 0.2478, 0.2741, 0.8874], ["C", "2i", 0.2801, 0.9207, 0.5759], ["C", "2i", 0.3254, 0.1792, 0.102], ["C", "2i", 0.4038, 0.5642, 0.3411], ["C", "2i", 0.4484, 0.2224, 0.0252], ["H", "2i", 0.0159, -0.0061, 0.3513], ["H", "2i", 0.0449, 0.4168, 0.7709], ["H", "2i", 0.0161, 0.2579, 0.9416], ["H", "2i", 0.0849, 0.1723, 0.527], ["H", "2i", 0.0971, 0.5188, 0.3265], ["H", "2i", 0.0702, 0.1667, 0.1287], ["H", "2i", 0.1623, 0.211, 0.3856], ["H", "2i", 0.2471, 0.888, 0.464], ["H", "2i", 0.2926, 0.0614, 0.6397], ["H", "2i", 0.313, 0.7476, 0.0045], ["H", "2i", 0.3502, 0.8116, 0.867], ["H", "2i", 0.3551, 0.3906, 0.6994], ["H", "2i", 0.3961, 0.8904, 0.6001], ["H", "2i", 0.3908, 0.4692, 0.566], ["H", "2i", 0.4418, 0.6662, 0.188], ["O", "2i", 0.1612, 0.8458, 0.7779], ["O", "2i", 0.1726, 0.6953, 0.1121], ["O", "2i", 0.2026, 0.3092, 0.7854], ["O", "2i", 0.3048, 0.5122, 0.4091], ["N", "2i", 0.0682, 0.5632, 0.2523], ["N", "2i", 0.1314, 0.2399, 0.9655], ["N", "2i", 0.3541, 0.6248, 0.2416], ["N", "2i", 0.4051, 0.2683, 0.9201], ["N", "2i", 0.3949, 0.78, 0.9452], ["N", "2i", 0.4346, 0.4321, 0.6415], ["S", "2i", 0.1159, 0.7777, 0.6198], ["F", "2i", 0.371, 0.1333, 0.2072]], "relaxed_in": "r²SCAN+rVV10", "before_relaxation": {"source": "a measured one from the Crystallography Open Database", "space_group": "P-1", "cell": {"a": 8.406, "b": 8.905, "c": 10.644, "alpha": 111.16, "beta": 96.34, "gamma": 105.7}, "sites": [["C", "2i", 0.0443, 0.1413, 0.4119], ["C", "2i", 0.1645, 0.196, 0.0648], ["C", "2i", 0.1959, 0.6306, 0.202], ["C", "2i", 0.2444, 0.279, 0.8832], ["C", "2i", 0.2884, 0.916, 0.5838], ["C", "2i", 0.3186, 0.1846, 0.095], ["C", "2i", 0.4028, 0.5611, 0.3403], ["C", "2i", 0.4428, 0.2262, 0.0195], ["H", "2i", 0.0087, 0.0186, 0.3537], ["H", "2i", 0.029, 0.421, 0.771], ["H", "2i", 0.033, 0.261, 0.943], ["H", "2i", 0.0669, 0.1601, 0.5097], ["H", "2i", 0.081, 0.515, 0.309], ["H", "2i", 0.0821, 0.1712, 0.1152], ["H", "2i", 0.1477, 0.2009, 0.3915], ["H", "2i", 0.2554, 0.9002, 0.4875], ["H", "2i", 0.3094, 0.0353, 0.6456], ["H", "2i", 0.347, 0.788, 0.019], ["H", "2i", 0.36, 0.798, 0.881], ["H", "2i", 0.383, 0.424, 0.705], ["H", "2i", 0.3921, 0.8877, 0.5971], ["H", "2i", 0.413, 0.472, 0.578], ["H", "2i", 0.421, 0.651, 0.191], ["O", "2i", 0.1647, 0.8395, 0.7785], ["O", "2i", 0.1784, 0.6955, 0.1187], ["O", "2i", 0.2018, 0.3127, 0.7832], ["O", "2i", 0.3035, 0.5088, 0.4063], ["N", "2i", 0.0683, 0.5641, 0.2517], ["N", "2i", 0.1284, 0.2443, 0.9595], ["N", "2i", 0.3545, 0.6198, 0.2424], ["N", "2i", 0.4021, 0.2686, 0.9148], ["N", "2i", 0.4029, 0.7823, 0.952], ["N", "2i", 0.4361, 0.4353, 0.6414], ["S", "2i", 0.1204, 0.7783, 0.6229], ["F", "2i", 0.3641, 0.1375, 0.198]]}}, "values": {"formation_energy_eV_per_atom": -0.458, "energy_above_hull_meV_per_atom": 152, "cohesive_energy_eV_per_atom": 4.48, "band_gap_eV": 3.62, "gap_is_direct": false, "least_direct_gap_eV": 3.65, "density_g_per_cm3": 1.6, "volume_Å3_per_atom": 9.2, "magnetic_order": "none", "covalent_groups_of_non_metals_per_formula_unit": {"C2H6OS": 1, "C4H4FN3O": 1, "C2H5N3O2": 1}, "dimensions_of_bonding": 0, "is_polar": false, "nearest_neighbours_Å": {"H–N": 1.01, "C–H": 1.09, "C–O": 1.25, "C–N": 1.32, "C–F": 1.35, "O–S": 1.51}, "neighbours": {"C1 and C5": "3 H at 1.09 Å and 1 S at 1.79 to 1.80 Å", "C2": "1 H at 1.09 Å, 1 C at 1.35 Å and 1 N at 1.36 Å (C–C–N 118°)", "C3, C4 and C7": "1 O at 1.25 to 1.26 Å and 2 N at 1.33 to 1.39 Å", "C6": "1 F at 1.35 Å and 2 C at 1.35 and 1.43 Å", "C8": "2 N at 1.32 and 1.34 Å and 1 C at 1.43 Å", "H1, H4, H6, H7, H8, H9 and H13": "1 C at 1.09 Å", "H2, H3, H5, H10, H11, H12 and H14": "1 N at 1.01 to 1.03 Å, facing 1 O at 1.78 to 1.92 Å (N–H···O 131 to 179°)", "H15": "1 N at 1.04 Å, facing 1 N at 1.90 Å (N–H···N 177°)", "O1": "1 S at 1.51 Å", "O2, O3 and O4": "1 C at 1.25 to 1.26 Å", "N1, N5 and N6": "2 H at 1.01 to 1.03 Å (118 to 124° apart) and 1 C at 1.32 to 1.33 Å", "N2 and N3": "1 H at 1.03 to 1.04 Å and 2 C at 1.36 to 1.39 Å (C–N–C 122 to 127°)", "N4": "2 C at 1.34 Å (121° apart)", "S": "1 O at 1.51 Å and 2 C at 1.79 and 1.80 Å", "F": "1 C at 1.35 Å"}, "lowest_mixture_of_other_formulas": [{"formula": "NH4CH2O2N", "space_group": "Ibam", "share_of_atoms": 0.337, "formation_energy_eV_per_atom": -0.731, "structure_is_from": "the Materials Project"}, {"formula": "(NH4)2SO4", "space_group": "Pna2_1", "share_of_atoms": 0.199, "formation_energy_eV_per_atom": -0.92, "structure_is_from": "the Materials Project"}, {"formula": "C", "share_of_atoms": 0.198}, {"formula": "NH4F", "space_group": "P-43m", "share_of_atoms": 0.171, "formation_energy_eV_per_atom": -0.962, "structure_is_from": "our own calculations"}, {"formula": "N2", "space_group": "P4_2/mnm", "share_of_atoms": 0.049, "formation_energy_eV_per_atom": -0.047, "structure_is_from": "the Materials Project"}, {"formula": "(NH4)2S5", "space_group": "P2_1/c", "share_of_atoms": 0.046, "formation_energy_eV_per_atom": -0.3, "structure_is_from": "the Materials Project"}], "energy_above_that_mixture_meV_per_atom": 152}, "measured": ["Measured at 173 K: a = 8.406 Å, b = 8.905 Å, c = 10.644 Å, α = 111.16°, β = 96.34° and γ = 105.70° (Tutughamiarso and Egert, Acta Crystallographica B, 2012; COD 2105166). The relaxed volume is 7.5% smaller. In the measured cell, the relaxed fractional coordinates put every atom but H within 0.13 Å of its measured place, and every H within 0.36 Å. A measured place of H is often rough, above all where it was found with X-rays, which hardly see H and put it too near the atom that it is bonded to."], "notes_on_the_results": {"notes": ["DFT reaches this structure both by itself and after a learned potential has taken the relaxation's first steps. No distortion of lower symmetry was looked for, except any that an order of spins or orbitals brings, so the crystal may be unstable against one.", "Its volume ends 7% smaller than in the measured structure from which it began. The calculation leaves out thermal and zero-point expansion.", "The strongest bonds, judged by their lengths, form separate C₄H₄ON₃F, C₂H₅O₂N₃ and C₂H₆OS groups, and the shortest contact between those is H–O at 1.78 Å. Between atoms other than H it is O–N at 2.78 Å.", "The NH₄F in the mixture lies 11 meV per atom below a measured form, which is in space group P6_3mc (COD 2107259).", "No moments survive from a start with parallel spins.", "The band gap is indirect, from a point near k = (−0.2, 0.13, 0.06) to the zone-boundary point k = (0.5, −0.5, 0). The least direct gap lies at the zone-boundary point k = (0.5, −0.5, 0). Here k is in the reciprocal axes of the conventional cell."]}, "run_times": {"relaxation_and_ground_state": ["The learned potential PET-MAD, first guess at the structure, which DFT may not use (70 atoms): 55 s on 4 vCPUs (AMD EPYC).", "r²SCAN+rVV10 single point, 2 runs (70 atoms, 18 k-points, spin-polarised): 25 to 27 s each on 16 vCPUs (Intel Xeon).", "r²SCAN+rVV10 relaxation, 5 runs (70 atoms): from 16 s (12 k-points, 2 steps) to 94 s (18 k-points, 15 steps) on 16 vCPUs (Intel Xeon), summing to 3.7 min.", "r²SCAN+rVV10 single point with band energies, 3 runs (70 atoms, 18 k-points): from 25 s (bands at 38 k-points) to 58 s (bands at 98 k-points) on 16 vCPUs (Intel Xeon), summing to 1.8 min.", "Together these used 1.8 vCPU-hours."]}}